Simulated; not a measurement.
{"formula": "Ag6InF12", "space_group": "R-3", "property": "effective masses", "method": {"name": "r²SCAN without spin–orbit coupling or phonons, as the bare bands' conductivity masses, averaged over each edge's carriers at 300 K", "program": "The DFT code and BoltzTraP2 26.3.1", "known_error": "We have no test on magnets or on bands as narrow as its electrons' and holes', whose masses depend strongly on the functional, and whose real carriers often hop as small polarons."}, "notes": ["A carrier's mass is the harmonic mean over directions.", "The distance to the next band is the least at one k-point, among the states within 0.1 eV of the edge.", "A density-of-states mass is that of one band with both spins which would hold as many carriers.", "Spin–orbit coupling on its heavy atoms can change the masses markedly.", "The moments are held in their order, which a real crystal may have lost at 300 K. Another order, even of nearly the same energy, can halve or double a heavy mass.", "Coordinates of k are in the reciprocal axes of the conventional cell.", "The remaining notes are on the crystal's structure and ground state.", "r²SCAN can choose the wrong magnetic order, or give one to a crystal that really has none."], "caution": "Some of these results are doubtful; see the notes after them.", "values": {"electron_mass_mₑ": 8.0, "electron_masses_by_direction_mₑ": {"in the ab plane": 6.8, "along c": 12}, "electron_density_of_states_mass_mₑ": 11, "effective_density_of_conduction_states_at_300_K_per_cm3": 8.9e+20, "conduction_bottom_at": "near k = (0.52, −0.29, 0.36)", "distance_to_the_next_conduction_band_of_its_spin_eV": 0.0, "distance_to_the_conduction_bottom_of_the_other_spin_eV": 1.9, "hole_mass_mₑ": 8.9, "hole_masses_by_direction_mₑ": {"in the ab plane": 7.9, "along c": 12}, "hole_density_of_states_mass_mₑ": 12, "effective_density_of_valence_states_at_300_K_per_cm3": 1.1e+21, "valence_top_at": "zone-boundary point k = (0.5, 0, 0.5)", "distance_to_the_next_valence_band_of_its_spin_eV": 0.0, "distance_to_the_valence_top_of_the_other_spin_eV": 0.38}, "structure": {"cell": {"a": 10.173, "c": 9.447}, "sites": [["Ag", "18f", 0.0419, 0.2528, 0.6503], ["In", "3a", 0, 0, 0], ["F", "18f", 0.0141, 0.2287, 0.3984], ["F", "18f", 0.0386, 0.188, 0.8814]], "relaxed_in": "r²SCAN", "starting_structure": "a calculated one from the Alexandria database"}, "ground_state": {"method": "r²SCAN", "program": "dft", "energy_above_hull_meV_per_atom": 9, "magnetic_order": "ferromagnetic"}, "notes_on_the_results": {"notes": ["The conduction band comes within 0.02 eV of its bottom at the zone-boundary point k = (0.5, 0, 0.5) too.", "The gap of these bands, 0.11 eV, is well under HSE06's, 0.33, so their edges may be other states than the real ones, or have other shapes.", "The remaining notes are on the crystal's structure and ground state.", "Without a U, the gap in r²SCAN of a compound with moments on an open d shell can be several times too narrow."]}, "run_times": {"this_property": ["r²SCAN single point with band energies, 6 runs (19 atoms, 192 k-points, spin-polarised): from 16 s (bands at 1 k-point) to 56 s (bands at 320 k-points) on 16 vCPUs (AMD EPYC), summing to 3.9 min.", "BoltzTraP2, band interpolation and Boltzmann transport (19 atoms, 8 bands, 428 irreducible k-points): 6 s on 4 vCPUs (Intel Xeon).", "Together these used 62 vCPU-minutes."]}}